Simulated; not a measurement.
{"formula": "WCrPt6", "space_group": "P4/mmm", "property": "electric field gradients and quadrupole couplings", "method": {"name": "r²SCAN", "program": "dft", "known_error": "These runs use the DFT code's usual PAW data, as the ground state did."}, "notes": ["The gradients are for atoms at rest. Vzz is the tensor's principal value of largest size. A coupling is the size of eQVzz/h, for the isotope's tabulated quadrupole moment Q (Stone, IAEA, INDC(NDS)-0833, 2021). A site's number counts its element's sites in the structure's order.", "Spin–orbit coupling is left out, which can move the gradients at and beside W and Pt. In our tests it moved some heavy elements' by next to nothing, and Bi's in Bi₂Se₃ by over half.", "The gradients are those of the magnetic state, whose order, uneven filling of the orbitals or slight distortion can give a site a gradient or an asymmetry that the structure's symmetry forbids. Where it makes a site's atoms differ, the largest is given. An NQR line leaves out the hyperfine field of that order, which would split it.", "The remaining notes are on the crystal's structure and ground state.", "r²SCAN puts the magnetic metals Cr, Fe and Co too low in energy beside many of their compounds, so one that has been made can seem unstable, most of all where that element is among its competing phases.", "r²SCAN can give a metal moments that are too large, or that the real one lacks, and can choose the wrong order."], "caution": "Some of these results are doubtful; see the notes after them.", "structure": {"cell": {"a": 3.929, "c": 7.852}, "sites": [["W", "1a", 0, 0, 0], ["Cr", "1b", 0, 0, 0.5], ["Pt", "1c", 0.5, 0.5, 0], ["Pt", "1d", 0.5, 0.5, 0.5], ["Pt", "4i", 0, 0.5, 0.2439]], "relaxed_in": "r²SCAN", "starting_structure": "a calculated one from the Alexandria database"}, "values": {"sites": {"W": {"Vzz_1e21_V_per_m2": 0.61, "asymmetry": 0.0}, "Cr": {"Vzz_1e21_V_per_m2": -1.85, "asymmetry": 0.0, "isotope": "53Cr", "quadrupole_coupling_size_MHz": 6.72, "highest_NQR_line_MHz": 3.36}, "Pt1": {"Vzz_1e21_V_per_m2": -4.58, "asymmetry": 0.0, "Vzz_axis": "along c"}, "Pt2": {"Vzz_1e21_V_per_m2": -4.82, "asymmetry": 0.0, "Vzz_axis": "along c"}, "Pt3": {"Vzz_1e21_V_per_m2": -5.68, "asymmetry": 0.08, "Vzz_axis": "at right angles to c"}}}, "ground_state": {"method": "r²SCAN", "program": "dft", "energy_above_hull_meV_per_atom": 34, "magnetic_order": "ferromagnetic"}, "notes_on_the_results": {"notes": ["By Löwdin's projections in the DFT code, Pt1's d orbitals hold 8.91 electrons, and dxy + dx²−y² − (dxz + dyz)/2 − dz² is −0.08, with z along the axis of Vzz; Pt2's d orbitals hold 9.00 electrons, and dxy + dx²−y² − (dxz + dyz)/2 − dz² is +0.05, with z along the axis of Vzz; Pt3's d orbitals hold 8.94 electrons, and dxy + dx²−y² − (dxz + dyz)/2 − dz² is −0.02, with z along the axis of Vzz. These counts move charge from anions to cations, so they compare only between sites with like neighbours, and to about 0.03 electron. A positive imbalance makes Vzz more positive, but uneven p orbitals, which aren't counted, often outweigh it.", "The gradient at Pt1, Pt2 and Pt3 is what is left of large parts that cancel.", "At W and Cr, a coarser mesh of k-points may change the gradient by up to a quarter, or by 0.04 × 10²¹ V/m² where it is small.", "We haven't compared a gradient at W, Pt1, Pt2 and Pt3 with measurement, so the known error doesn't cover it."]}, "run_times": {"this_property": ["r²SCAN single point with electric field gradients (8 atoms, 3,150 k-points, spin-polarised): 72 s on 16 vCPUs (Intel Xeon).", "r²SCAN single point with electric field gradients on a coarser k-mesh as a check (8 atoms, 1,536 k-points, spin-polarised): 3.9 min on 4 vCPUs (Intel Xeon).", "r²SCAN single point (8 atoms, 784 k-points, spin-polarised): 64 s on 4 vCPUs (AMD EPYC).", "Together these used 39 vCPU-minutes."]}}